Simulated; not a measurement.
{"formula": "Ba4Si2Te5Se3", "space_group": "P1", "property": "band gap under pressure", "method": {"name": "r²SCAN+rVV10, from cells of slightly less and more volume with the shape and atoms relaxed, at 0 K", "program": "dft", "known_error": "In our tests of r²SCAN on nine mostly stiff crystals without moments, the gap's dE/d ln V was on average 1.0 eV from the measured one and its dE/dP 7 meV per GPa, though a soft crystal's error per GPa can be many times that."}, "notes": ["The slopes leave out spin–orbit coupling, which can change them.", "The remaining notes are on the crystal's structure and ground state.", "The gap in r²SCAN+rVV10 is typically 20 to 30% too narrow, by our tests.", "With spin–orbit coupling a gap in r²SCAN+rVV10 is usually too narrow, so it needn't be nearer the real one than the gap without."], "values": {"gap_slope_with_pressure_meV_per_GPa": null, "gap_slope_with_log_volume_eV": null, "least_direct_gap_slope_with_log_volume_eV": 1.17, "hydrostatic_bulk_modulus_GPa": 29.0}, "structure": {"cell": {"a": 7.277, "b": 7.364, "c": 9.447, "alpha": 71.27, "beta": 89.91, "gamma": 89.97}, "sites": [["Ba", "1a", 0, 0, 0], ["Ba", "1a", 0.0003, 0.9572, 0.5092], ["Ba", "1a", 0.4804, 0.4639, 0.3772], ["Ba", "1a", 0.4864, 0.4251, 0.9035], ["Si", "1a", 0.487, 0.0049, 0.7416], ["Si", "1a", 0.9902, 0.4149, 0.1545], ["Te", "1a", 0.4928, 0.8086, 0.5677], ["Te", "1a", 0.494, 0.8429, 0.0202], ["Te", "1a", 0.754, 0.2279, 0.6791], ["Te", "1a", 0.9918, 0.6124, 0.3273], ["Te", "1a", 0.9946, 0.5866, 0.8785], ["Se", "1a", 0.2387, 0.216, 0.2095], ["Se", "1a", 0.2412, 0.2033, 0.6866], ["Se", "1a", 0.7433, 0.2169, 0.2097]], "relaxed_in": "r²SCAN+rVV10", "starting_structure": "a guess, made by putting other elements into another crystal's structure, and relaxing or resizing it with learned potentials"}, "ground_state": {"method": "r²SCAN+rVV10", "program": "dft", "energy_above_hull_meV_per_atom": 7, "band_gap_eV": 1.77, "band_gap_with_spin_orbit_eV": 1.63, "magnetic_order": "none"}, "notes_on_the_results": {"notes": ["With 2% less and more volume (steps of 0.02 in ln V), and the shape and atoms relaxed, the pressure changes by +0.61 and −0.55 GPa, which is a bulk modulus of 29.0 GPa. Each 1% of volume changes a by 0.31%, b by 0.43% and c by 0.21%, and the angles too.", "The r²SCAN+rVV10 gap changes by −32 meV when squeezed and by +24 meV when stretched. Those make no single slope, as the bottom of the conduction bands moves to another k-point when stretched. The squeezed side alone gives a dE/d ln V of 1.61 eV and the stretched side 1.19, and neither counts as a result.", "The least direct gap changes by −25 meV when squeezed and by +21 meV when stretched, so its dE/d ln V is 1.17 eV and its dE/dP is −40.3 meV per GPa."]}, "run_times": {"this_property": ["r²SCAN+rVV10 relaxation in a fixed cell, 9 runs (14 atoms, 90 k-points): from 29 s (1 step) to 77 s (6 steps) on 16 vCPUs (AMD EPYC), summing to 8.4 min.", "r²SCAN+rVV10 single point with band energies, 3 runs (14 atoms, 24 k-points): from 20 s to 24 s (both of those: bands at 53 k-points) on 16 vCPUs (AMD EPYC), summing to 66 s.", "Together these used 2.5 vCPU-hours."]}}